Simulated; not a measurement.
{"material": "amorphous Zr₀.₈Al₀.₂O₁.₉ on Ge", "family": "amorphous insulators on silicon, germanium and other cubic channels", "design": {"channel": "Ge", "host": "Zr", "guest": "Al", "share": 0.2, "nitrogen": 0}, "what": "one cell of amorphous Zr₀.₈Al₀.₂O₁.₉", "formula": "Al8Zr32O76", "method": "Quenched from the melt with the learned potential PET-MAD, which also gave the vibrations, and relaxed with its cell in r²SCAN (our DFT code). The gap with vibrations is from one snapshot, so its difference from the gap at rest is noisy. A gap is at Γ. It passes over one filled level for every 20 anions, and up to as many empty ones that are spread over fewer than ten atoms. The optical permittivity is from r²SCAN in VASP.", "check_against_measurements": {"summary": "This method failed its check, against internal photoemission from one group on 12 channels and photoemission from seven groups on silicon. Between channels, a change in the insulator's conduction edge over the channel's valence edge was 0.68 eV off (root mean square), where 0.5 was allowed and predicting no change gives 0.70. A change of insulator was 0.69 eV off for electrons, against 0.64, and 0.87 for holes, against 0.92. Without silica, both were about twice as far off as predicting no change. Against internal photoemission, the conduction edges of insulators other than silica lay 0.5 eV too low on silicon, on average, and 0.5 eV too high on germanium. Barriers for holes were 0.7 eV too high on average, and Al₂O₃'s and HfO₂'s on silicon 0.9 to 2.3 eV too high. Nine of the alloy channels weren't compared, SiGe among them. The channel's gap, which the barrier for electrons subtracts, is unchecked, as are the density, the permittivity and the bonds.", "properties": {}}, "caveats": ["By our own rule, a cell is partly crystallised if its cations' strongest Bragg peak is over half a perfect crystal's. Glassy ones have 0.15 to 0.4 of it, and some lie between.", "The hybrid's gaps of these glasses can miss those of real films by about 2 eV either way. Silica's is 9.9 eV against a measured 8.9 (Afanas'ev and Stesmans, 2000)."], "quench_ps": 14.1, "partly_crystallised": false, "density_g_cm3": 4.94, "optical_permittivity_zz": 4.144, "gap_ev": {"r2scan": 4.322, "hse06": 5.43, "dielectric_dependent_pbe0": 6.115, "dielectric_dependent_pbe0_with_vibrations": 5.724}, "cations": {"Al": {"anions_around": 4.75, "median_bond_angstrom": 1.823}, "Zr": {"anions_around": 6.5, "median_bond_angstrom": 2.137}}, "largest_force_left_ev_angstrom": 0.034, "structure_from_learned_potential": {"lattice_angstrom": [[11.36, 0.0, 0.0], [0.0, 11.36, 0.0], [0.0, 0.0, 11.36]], "sites_fractional": [["O", 0.8263, 0.6637, 0.039], ["Zr", 0.6061, 0.4501, 0.3166], ["O", 0.0537, 0.1275, 0.8937], ["Zr", 0.9043, 0.979, 0.5272], ["Zr", 0.3412, 0.5619, 0.2964], ["O", 0.0282, 0.73, 0.5673], ["O", 0.6212, 0.6043, 0.0975], ["Zr", 0.4394, 0.362, 0.0999], ["Al", 0.209, 0.2044, 0.2496], ["O", 0.305, 0.4951, 0.4816], ["O", 0.6301, 0.1636, 0.5885], ["O", 0.489, 0.7189, 0.5892], ["O", 0.4273, 0.006, 0.2682], ["O", 0.1891, 0.3454, 0.3206], ["Zr", 0.2084, 0.217, 0.933], ["O", 0.087, 0.024, 0.5673], ["O", 0.7604, 0.5371, 0.2812], ["Zr", 0.012, 0.9118, 0.1996], ["O", 0.1238, 0.6196, 0.8277], ["O", 0.879, 0.2791, 0.0174], ["O", 0.3423, 0.3488, 0.9305], ["Zr", 0.3344, 0.8464, 0.2664], ["O", 0.8118, 0.9155, 0.9441], ["Zr", 0.1324, 0.6221, 0.4668], ["O", 0.1509, 0.9091, 0.8182], ["O", 0.2988, 0.71, 0.4007], ["Zr", 0.1183, 0.4488, 0.1637], ["Al", 0.9566, 0.355, 0.9001], ["O", 0.2361, 0.1771, 0.7627], ["Zr", 0.3179, 0.9041, 0.8982], ["O", 0.1103, 0.3805, 0.9243], ["Al", 0.7017, 0.5014, 0.6574], ["Zr", 0.7361, 0.1923, 0.417], ["O", 0.9122, 0.0355, 0.7308], ["O", 0.5148, 0.5934, 0.3764], ["Zr", 0.6159, 0.9463, 0.3145], ["O", 0.0813, 0.1095, 0.2808], ["O", 0.0317, 0.8299, 0.0272], ["O", 0.7147, 0.7598, 0.3842], ["O", 0.7656, 0.0096, 0.399], ["Zr", 0.4337, 0.0688, 0.0887], ["O", 0.2535, 0.7033, 0.6205], ["Zr", 0.6899, 0.2246, 0.0543], ["O", 0.3892, 0.6905, 0.1887], ["Zr", 0.8455, 0.6851, 0.5176], ["O", 0.4533, 0.5287, 0.9711], ["Zr", 0.9822, 0.6699, 0.9559], ["Zr", 0.2573, 0.5353, 0.9304], ["O", 0.0072, 0.9314, 0.3866], ["O", 0.5303, 0.4498, 0.638], ["O", 0.3722, 0.9119, 0.7216], ["O", 0.8626, 0.3577, 0.4339], ["Zr", 0.7189, 0.5396, 0.9528], ["Zr", 0.0719, 0.1383, 0.7065], ["O", 0.8638, 0.5382, 0.6349], ["O", 0.6265, 0.3418, 0.4479], ["O", 0.9585, 0.3963, 0.2176], ["O", 0.7916, 0.2013, 0.2357], ["O", 0.9563, 0.7798, 0.8152], ["Zr", 0.7451, 0.7073, 0.2013], ["O", 0.4073, 0.2621, 0.5082], ["O", 0.889, 0.4965, 0.9044], ["O", 0.2557, 0.9199, 0.4266], ["O", 0.8593, 0.1587, 0.5507], ["O", 0.7248, 0.1494, 0.8941], ["O", 0.6158, 0.3547, 0.1653], ["O", 0.6439, 0.5536, 0.7959], ["O", 0.4346, 0.0252, 0.5416], ["O", 0.9538, 0.5958, 0.3998], ["Zr", 0.4873, 0.0681, 0.7112], ["Zr", 0.1077, 0.7592, 0.7265], ["Zr", 0.3914, 0.5758, 0.6129], ["O", 0.502, 0.8413, 0.4081], ["O", 0.4958, 0.2505, 0.7398], ["O", 0.893, 0.7921, 0.2248], ["O", 0.5732, 0.1263, 0.3607], ["O", 0.6243, 0.0502, 0.0936], ["O", 0.1827, 0.8807, 0.2044], ["Al", 0.5439, 0.2989, 0.5826], ["Zr", 0.2309, 0.3242, 0.4877], ["Zr", 0.3668, 0.8532, 0.5474], ["Zr", 0.4985, 0.4085, 0.8272], ["O", 0.6461, 0.3771, 0.9411], ["O", 0.4351, 0.4115, 0.2759], ["O", 0.6828, 0.6059, 0.5408], ["O", 0.4009, 0.8845, 0.0712], ["O", 0.4664, 0.0214, 0.8924], ["O", 0.3457, 0.508, 0.7662], ["O", 0.2708, 0.0588, 0.9967], ["O", 0.2917, 0.4754, 0.1186], ["O", 0.5826, 0.7974, 0.9214], ["O", 0.8232, 0.8422, 0.5859], ["O", 0.1285, 0.2617, 0.1184], ["Zr", 0.937, 0.3777, 0.5946], ["Al", 0.585, 0.7062, 0.4598], ["Al", 0.1399, 0.0249, 0.4153], ["Zr", 0.9542, 0.2039, 0.1618], ["O", 0.5082, 0.2194, 0.0169], ["O", 0.3457, 0.2123, 0.1691], ["O", 0.9518, 0.0413, 0.0895], ["O", 0.9444, 0.2826, 0.7564], ["O", 0.324, 0.7189, 0.9266], ["O", 0.2614, 0.1455, 0.3953], ["O", 0.0895, 0.2578, 0.5714], ["Zr", 0.6513, 0.9605, 0.9237], ["Al", 0.4218, 0.1225, 0.417], ["O", 0.1073, 0.5828, 0.0485], ["O", 0.0943, 0.4695, 0.5458], ["Al", 0.8906, 0.471, 0.3319], ["Zr", 0.7646, 0.165, 0.72], ["Zr", 0.4834, 0.711, 0.0328], ["Zr", 0.9737, 0.9575, 0.9112], ["O", 0.7434, 0.3475, 0.6693], ["O", 0.1572, 0.5691, 0.2936], ["O", 0.6186, 0.8301, 0.18], ["O", 0.6472, 0.0061, 0.7433]]}, "structure_after_r2scan": {"lattice_angstrom": [[11.4, -0.053, 0.074], [-0.053, 11.365, -0.023], [0.074, -0.023, 11.29]], "sites_fractional": [["O", 0.8304, 0.6584, 0.0411], ["Zr", 0.6056, 0.4521, 0.3201], ["O", 0.0553, 0.1273, 0.8944], ["Zr", 0.9019, 0.9795, 0.5281], ["Zr", 0.3406, 0.5598, 0.2949], ["O", 0.0278, 0.7287, 0.5655], ["O", 0.6226, 0.6022, 0.0949], ["Zr", 0.4456, 0.3637, 0.0967], ["Al", 0.2083, 0.2035, 0.2492], ["O", 0.3032, 0.4937, 0.481], ["O", 0.6285, 0.1652, 0.5905], ["O", 0.4887, 0.7215, 0.5884], ["O", 0.4233, 0.0087, 0.2706], ["O", 0.188, 0.3438, 0.3202], ["Zr", 0.2107, 0.2185, 0.9323], ["O", 0.0838, 0.0241, 0.5677], ["O", 0.7606, 0.5361, 0.2809], ["Zr", 0.0122, 0.9138, 0.1992], ["O", 0.1264, 0.6231, 0.8275], ["O", 0.8792, 0.2782, 0.0186], ["O", 0.3488, 0.3463, 0.9301], ["Zr", 0.3335, 0.8446, 0.2663], ["O", 0.8103, 0.9166, 0.946], ["Zr", 0.1312, 0.6204, 0.4648], ["O", 0.1536, 0.9093, 0.8172], ["O", 0.2969, 0.7085, 0.3993], ["Zr", 0.1203, 0.4463, 0.1599], ["Al", 0.9591, 0.3535, 0.9014], ["O", 0.2352, 0.1802, 0.7601], ["Zr", 0.3189, 0.9039, 0.899], ["O", 0.1116, 0.3788, 0.9278], ["Al", 0.7027, 0.5014, 0.6548], ["Zr", 0.735, 0.1923, 0.4186], ["O", 0.9107, 0.0364, 0.7319], ["O", 0.5117, 0.594, 0.3794], ["Zr", 0.6167, 0.9509, 0.3057], ["O", 0.0816, 0.1059, 0.2798], ["O", 0.0323, 0.8304, 0.0275], ["O", 0.7151, 0.7582, 0.3825], ["O", 0.763, 0.01, 0.3992], ["Zr", 0.4306, 0.0695, 0.0909], ["O", 0.2551, 0.7042, 0.6212], ["Zr", 0.6907, 0.2226, 0.0618], ["O", 0.389, 0.6893, 0.188], ["Zr", 0.8446, 0.6853, 0.5137], ["O", 0.4524, 0.5334, 0.9701], ["Zr", 0.9859, 0.6691, 0.9563], ["Zr", 0.2617, 0.5433, 0.9311], ["O", 0.0058, 0.9294, 0.3877], ["O", 0.5306, 0.4507, 0.6364], ["O", 0.3763, 0.9124, 0.7232], ["O", 0.8622, 0.3571, 0.432], ["Zr", 0.7231, 0.5346, 0.9528], ["Zr", 0.0711, 0.139, 0.7073], ["O", 0.8623, 0.5381, 0.6298], ["O", 0.6269, 0.3421, 0.4495], ["O", 0.9595, 0.3963, 0.215], ["O", 0.7923, 0.1987, 0.2362], ["O", 0.957, 0.7802, 0.8165], ["Zr", 0.7437, 0.7064, 0.2002], ["O", 0.4062, 0.2621, 0.5061], ["O", 0.8925, 0.4937, 0.9033], ["O", 0.2547, 0.9183, 0.4298], ["O", 0.8575, 0.1605, 0.5519], ["O", 0.7224, 0.1508, 0.8983], ["O", 0.6206, 0.3548, 0.1695], ["O", 0.6477, 0.5513, 0.7966], ["O", 0.4326, 0.028, 0.5425], ["O", 0.9543, 0.5968, 0.3949], ["Zr", 0.4891, 0.0699, 0.7116], ["Zr", 0.107, 0.7606, 0.7236], ["Zr", 0.3912, 0.5773, 0.6094], ["O", 0.5037, 0.8444, 0.4055], ["O", 0.4936, 0.252, 0.74], ["O", 0.8833, 0.8041, 0.2206], ["O", 0.573, 0.1264, 0.3609], ["O", 0.6243, 0.0457, 0.1043], ["O", 0.1815, 0.8752, 0.2077], ["Al", 0.5405, 0.2986, 0.582], ["Zr", 0.2295, 0.323, 0.4874], ["Zr", 0.3687, 0.8553, 0.548], ["Zr", 0.4983, 0.413, 0.8247], ["O", 0.636, 0.3778, 0.9461], ["O", 0.4373, 0.412, 0.2735], ["O", 0.6814, 0.6067, 0.5394], ["O", 0.3999, 0.8848, 0.0729], ["O", 0.4684, 0.0232, 0.8951], ["O", 0.3468, 0.5105, 0.765], ["O", 0.2711, 0.0592, 0.996], ["O", 0.2937, 0.4728, 0.1175], ["O", 0.5807, 0.8, 0.917], ["O", 0.8232, 0.8406, 0.5862], ["O", 0.129, 0.2589, 0.1181], ["Zr", 0.9347, 0.3753, 0.594], ["Al", 0.5848, 0.709, 0.4587], ["Al", 0.1396, 0.0218, 0.4159], ["Zr", 0.9552, 0.2031, 0.1616], ["O", 0.5127, 0.2146, 0.0246], ["O", 0.3445, 0.2137, 0.1686], ["O", 0.9528, 0.0414, 0.0886], ["O", 0.9437, 0.2816, 0.758], ["O", 0.3253, 0.7198, 0.9297], ["O", 0.2592, 0.1443, 0.3952], ["O", 0.0867, 0.2574, 0.5707], ["Zr", 0.6513, 0.9613, 0.925], ["Al", 0.4199, 0.1211, 0.4146], ["O", 0.1104, 0.5843, 0.0494], ["O", 0.0915, 0.4685, 0.5445], ["Al", 0.8901, 0.4709, 0.3296], ["Zr", 0.7636, 0.1661, 0.7229], ["Zr", 0.4881, 0.7126, 0.0346], ["Zr", 0.9731, 0.9565, 0.9106], ["O", 0.7449, 0.3481, 0.6718], ["O", 0.1582, 0.5649, 0.292], ["O", 0.6133, 0.8231, 0.1764], ["O", 0.6489, 0.0084, 0.7441]]}, "run_times": ["r²SCAN and HSE06 on the channel's crystal in our DFT code (8 atoms): 44 s on 16 vCPUs (Intel Xeon).", "melt, quench and vibrations of the glass with PET-MAD, 6 runs (116 atoms): 927 to 3,151 s each on 4 vCPUs (AMD EPYC, Intel Xeon).", "r²SCAN relaxation of the glass in our DFT code, 6 runs (116 atoms): 116 to 660 s each on 16 vCPUs (AMD EPYC, Intel Xeon).", "levels of the glass in our DFT code, once with HSE06 and twice with dielectric-dependent PBE0, 6 runs (116 atoms): 345 to 671 s each on 16 vCPUs (AMD EPYC, Intel Xeon).", "melt and quench of the insulator on the channel with PET-MAD, 10 runs (220 atoms): 418 to 1,483 s each on 16 vCPUs (AMD EPYC, Intel Xeon).", "r²SCAN relaxation of the stack in our DFT code, 10 runs (220 atoms): 241 to 523 s each on 16 vCPUs (Intel Xeon)."]}